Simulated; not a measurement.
{"formula": "Cs3Gd(PO4)2", "space_group": "P2_1", "property": "refractive index and optical absorption", "method": {"name": "r²SCAN by independent particles, moved to HSE06's gap, without excitons, local fields, phonons or spin–orbit coupling", "program": "dft", "known_error": "We have no test on magnets, and in our tests on 54 other crystals with direct gaps over 1.2 eV, it missed the refractive index measured below the gap by 3% on average."}, "notes": ["In a magnet one shift for all transitions is crude, and those within an ion's own shell, which colour many such crystals, are missing. r²SCAN misplaces the f levels of Gd, so the transitions from or to them are unreliable.", "The onsets share the error of HSE06's gap. In our tests on 19 crystals other than halides to which it gave over 6 eV, HSE06 missed the measured gap, mostly an edge of absorption, by 0.65 eV on average, and was usually too narrow.", "Coordinates of k are in the reciprocal axes of the conventional cell.", "The remaining notes are on the crystal's structure and ground state.", "The gap in r²SCAN is typically 20 to 30% too narrow, by our tests.", "r²SCAN can choose the wrong magnetic order, or give one to a crystal that really has none."], "caution": "The crystal's structure or ground state is in some doubt; see the notes after the results.", "structure": {"cell": {"a": 10.355, "b": 10.429, "c": 10.615, "beta": 107.8}, "sites": [["Cs", "2a", 0.0102, 0, 0.2942], ["Cs", "2a", 0.0324, 0.3519, 0.1677], ["Cs", "2a", 0.2719, 0.0662, 0.0657], ["Cs", "2a", 0.2849, 0.4807, 0.5211], ["Cs", "2a", 0.3314, 0.599, 0.9571], ["Cs", "2a", 0.4751, 0.9006, 0.7199], ["Gd", "2a", 0.1592, 0.1481, 0.6643], ["Gd", "2a", 0.3421, 0.7921, 0.3339], ["P", "2a", 0.0962, 0.6711, 0.1447], ["P", "2a", 0.1345, 0.7989, 0.5773], ["P", "2a", 0.3617, 0.1392, 0.4243], ["P", "2a", 0.4007, 0.2783, 0.8501], ["O", "2a", 0.0114, 0.2545, 0.499], ["O", "2a", 0.023, 0.154, 0.797], ["O", "2a", 0.0551, 0.6167, 0.0048], ["O", "2a", 0.1213, 0.9361, 0.6301], ["O", "2a", 0.1393, 0.8148, 0.1497], ["O", "2a", 0.1994, 0.7087, 0.6919], ["O", "2a", 0.2182, 0.8048, 0.4793], ["O", "2a", 0.2254, 0.6032, 0.2368], ["O", "2a", 0.2695, 0.3436, 0.76], ["O", "2a", 0.2782, 0.1281, 0.5208], ["O", "2a", 0.2926, 0.2261, 0.3079], ["O", "2a", 0.3672, 0.1317, 0.8341], ["O", "2a", 0.3826, 0.003, 0.3738], ["O", "2a", 0.435, 0.3186, 0.9941], ["O", "2a", 0.4785, 0.8068, 0.2033], ["O", "2a", 0.4957, 0.6923, 0.4991]], "relaxed_in": "r²SCAN", "starting_structure": "a measured one from the Crystallography Open Database"}, "values": {"refractive_index_at_long_wavelengths": 1.62, "electronic_permittivity": 2.62, "refractive_index_at_589_nm": 1.63, "birefringence_at_long_wavelengths": 0.007, "birefringence_at_589_nm": 0.007, "abbe_number": 66, "onset_of_direct_absorption_at_1_per_μm_eV": 6.31, "onset_above_band_gap_eV": 0.12, "onset_of_direct_absorption_at_10_per_μm_eV": 7.7, "direct_absorption_at_589_nm_per_μm": 0, "efficiency_of_an_ideal_solar_cell_0.5_μm_thick_by_direct_absorption_percent": 0.0}, "ground_state": {"method": "r²SCAN", "program": "dft", "energy_above_hull_meV_per_atom": 0, "magnetic_order": "ferromagnetic", "kind_of_order_is_decided_in_this_method": false}, "notes_on_the_results": {"notes": ["Every transition is moved up by 1.43 eV, which makes the least direct gap 6.19 eV, as in HSE06. That is also its band gap, to within 0.02 eV.", "The transition across r²SCAN's least direct gap, at the zone-boundary point k = (0, 0, 0.5), is forbidden or nearly so: its Kane energy 2|p|²/m is under 0.01 eV. The first transition at that point whose mean Kane energy is 1 eV or more lies 1.52 eV higher.", "Some polarisation reaches 1 per μm at 6.29 eV, and at 6.41 eV all of them do, a spread of 0.13 eV. The first polarisation lies at 21° from a and the last at 46° from c, 83° apart.", "Up to 13 eV, the mean ε₂, smoothed by 0.1 eV, has peaks of 0.21 at 6.6 eV and 2.3 at 10.7 eV.", "The remaining notes are on the crystal's structure and ground state.", "The magnetic order is undecided, since the lowest states are too close to rank with confidence."]}, "run_times": {"this_property": ["HSE06 single point with band energies (56 atoms, 6 k-points, bands at 6 k-points, spin-polarised): 2.1 min on 32 vCPUs (AMD EPYC).", "r²SCAN single point with independent-particle optics (56 atoms, 36 k-points, 478 bands, k·p interpolation between the k-points, spin-polarised): 6.8 min on 16 vCPUs (AMD EPYC).", "r²SCAN single point with independent-particle optics (56 atoms, 36 k-points, 1 k-point for the optics, 172 empty bands, spin-polarised): 9.6 min on 16 vCPUs (AMD EPYC).", "Together these used 5.5 vCPU-hours."]}}